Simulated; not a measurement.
{"property": "capture of carriers at a defect's level", "host": "silicon", "formula": "Si", "space_group": "Fd-3m", "defect": "Tc on a site of Si", "symbol": "Tc_Si", "level": "(+1/0)", "series": ["Capture at the levels of Tc_Si in silicon", "Capture at the (+1/0) level of Tc_Si in silicon, alone and with a neighbouring defect", "Capture at the (+1/0) level of defects on a site of Si in silicon", "Capture at the (+1/0) level of Tc on a group-IV site, in several hosts"], "method": "Every value is calculated by DFT, and not measured, in our plane-wave PAW DFT code. Each is under its method's name: the screened hybrid HSE06; DD-r²SCAN, which is r²SCAN with a share of 1/ε∞ = 0.089 of unscreened exact exchange; the middle-range hybrid HISS; or plain r²SCAN, whose gap is too narrow. The cell has 216 sites, on r²SCAN's lattice, with a shifted 2×2×2 k-mesh and smooth cutoffs centred on 330 eV (HSE06 and HISS) and 480 eV (DD-r²SCAN and r²SCAN). Each charge's start came from a search of many sites, shapes and spins in r²SCAN and HSE06. HSE06 relaxed those starts. To find two states that a downhill path joins, one charge's structure is then given the other charge and relaxed. Each method relaxed both states at those spins, and followed each along the line through the minima, with closed shells kept unpolarised. Lower electronic states were searched for at both minima's structures, and not at the other points. The points take a looser SCF tolerance than the default, which moved a test's energy by under 0.2 meV. Where the carrier leaves its orbital on the defect, the difference of the two curves is extended as a straight line. Levels have Kumagai and Oba's correction (Phys. Rev. B 89, 195205), and count from that method's own band edges. Cross-sections follow Alkauskas, Yan and Van de Walle (Phys. Rev. B 90, 075202), on each method's anharmonic curves. All take HSE06's electron–phonon coupling with the bands within 26 meV of the edge, uncorrected for the cell's charge, and a point charge's Sommerfeld factor at HSE06's harmonic mean mass. That analysis is by our own code. There is no spin–orbit coupling, dispersion term, vibrational entropy or narrowing of the gap by vibrations.", "lab_check": {"result": "This kind missed most of the marks that were set before it was compared with measurements. Only its levels passed. The figures are HSE06's, mostly for Si, Ge and GaN, and no gate oxide or silicon nitride was checked.", "levels": "Passed in HSE06 and DD-r²SCAN, and missed in the other two. 55 of 57 were found, and missed by 0.13 eV on average (10% of the gap), and by up to 0.67. DD-r²SCAN's missed by 0.13, HISS's by 0.18 and r²SCAN's by 0.28. Differences within a host missed by 0.14 eV, which is 90% of their mean size, though those over 0.2 eV had the right sign in 93% of pairs. The only three in oxides (Ga₂O₃ and ZnO) were all about 0.4 eV too shallow (34 to 71% of their depth). HSE06's gaps of GaN and AlN are 8% too narrow, and the other hybrids' 5 to 16% too wide. Oxides' gaps may be further off.", "relaxation_energies": "Missed. 20 were too large by 0.17 eV on average (53% of the measured mean), as an offset and not a factor, and the other hybrids' were larger still. In GaN about 0.07 eV of that comes from how the measured ones are defined. Changes within a host were good to 28%, and those over 0.1 eV had the right sign in 96% of pairs. Ten phonon energies were 37% too low, largely as they leave out the ions beyond the cell.", "light": "Missed. All 16 energies were too low, by 0.45 eV on average (17%; DD-r²SCAN's missed by 12% and HISS's by 11%) and by up to 1.3 in ZnO, though changes over 0.2 eV within a host all had the right sign. Ten widths in GaN were within 11% on average, but their order was unreliable.", "cross_sections": "Missed badly. 30 of 44 got a value. The 16 that release under three times their relaxation energy were off by a median factor of 10, and by up to 10⁵. The other 14 were off by a median factor of about 6,000, and by up to 10¹⁰ or more, nearly all too low, as were all 7 at attractive centres.", "barriers": "Missed. The cross-sections' own had a value for only 11, which missed by 0.02 eV on average, or as much as their size. Of the 16 classical barriers on the curves, 8 were under 0.1 eV, and the rest were 0.12 to 2.3 eV. So a high barrier or a small cross-section here doesn't show that the real capture is slow."}, "known_error": "A random sample, of 69 levels of 25 defects, was repeated in HSE06 in a cell about twice as large, at one k-point. In gaps over 2 eV the levels moved by 0.3% of the gap on average, the relaxation energies by 1.5% of their mean and the barriers by 5% of theirs. In narrower gaps those were 1.3%, 7% and 27%, the last mostly in a few cases. Cross-sections typically moved under twofold, but at worst by over 10⁵ (in Ge). By the later, fuller set of those repeats, about one in nine distances between the minima, and one in seven Huang–Rhys factors, moved by 10% or more. Searching 26 crossings in all coordinates changed their barriers by about 20% of their mean, and lowered 5 by over 0.1 eV. In a small cell, VASP's HSE06 repeated 172 sums of the two relaxation energies to 0.3% of their mean in the wider gaps, and to 0.5% in the narrower. In one more it ended in another electronic state, and was 55% higher. A barrier that rests on an extended curve is rough. Searching 47 defects again, with three times the random moves, found a state that was over 0.1 eV lower at 5 of their 154 stable charges (3%), all in oxides.", "definitions": "Q is the mass-weighted distance along the straight line from the higher charge's minimum (x = 0) to the lower's (x = 1). A charge's relaxation energy is its energy at the other's structure above its own minimum. Its phonon energy is from the cell's curvature along Q about that minimum, and its Huang–Rhys factor counts the phonons in its relaxation. A barrier on the curves is the least classical energy at which the two states meet, with the carrier at its band's edge. Tunnelling or a crossing off the line can make a real activation energy far lower, and a repulsive centre's field adds to it. Marcus's is (released − λ)²/4λ, for the mean relaxation energy λ, where the two are within twofold. A capture is inverted if it releases more than the final charge's relaxation energy. Light's energies are vertical ones, between the level and that band's edge. They're given where they lie in the gap and both charges keep the carrier on the defect, and don't show that it glows. A width is at half height, for a Gaussian. It takes one vibration along the line for all those in the cell, and so is narrower than they would give wherever soft and stiff ones both take part. A cross-section is for direct capture by many phonons alone, into one final structure, and is the coefficient over √(3kT/m), with the density-of-states mass. It leaves out capture through excited or hydrogen-like states, other vibrations, Auger capture and light, so a real one can be far larger. The carrier is taken to be in its band, though many oxides trap holes by themselves. A host's atom between the sites, with an empty site beside it, has sometimes just swung aside by about 1 Å, with its bonds whole. A small v is a vacancy.", "notes_with_values_in_HSE06_unless_they_name_another_method": ["Some of these results are doubtful; see the notes after them."], "band_gap_eV": {"HSE06": 1.14, "DD-r²SCAN": 1.15, "HISS": 1.42, "r²SCAN": 0.77}, "level_above_valence_band_eV": {"HSE06": 0.03, "DD-r²SCAN": 0.05, "HISS": 0.28, "r²SCAN": -0.15}, "distance_between_the_minima_u½Å": {"HSE06": 0.71, "DD-r²SCAN": 0.69, "HISS": 0.73, "r²SCAN": 0.64}, "longest_move_of_an_atom_Å": {"HSE06": 0.05, "DD-r²SCAN": 0.05, "HISS": 0.05, "r²SCAN": 0.04}, "states": [{"charge": 1, "net_spin_μB": 2, "structure_in_HSE06": "One Tc lies on a 4-fold site of Si, with 4 Si at 2.42 Å.", "relaxation_energy_eV": {"HSE06": 0.07, "DD-r²SCAN": 0.07, "HISS": 0.09, "r²SCAN": 0.06}, "phonon_energy_meV": {"HSE06": 35, "DD-r²SCAN": 35, "HISS": 36, "r²SCAN": 34}, "Huang_Rhys_factor": {"HSE06": 2.1, "DD-r²SCAN": 2.0, "HISS": 2.4, "r²SCAN": 1.6}}, {"charge": 0, "net_spin_μB": 1, "structure_in_HSE06": "One Tc lies on a 4-fold site of Si, with 4 Si at 2.37 Å.", "relaxation_energy_eV": {"HSE06": 0.08, "DD-r²SCAN": 0.08, "HISS": 0.09, "r²SCAN": 0.06}, "phonon_energy_meV": {"HSE06": 37, "DD-r²SCAN": 37, "HISS": 39, "r²SCAN": 36}, "Huang_Rhys_factor": {"HSE06": 2.2, "DD-r²SCAN": 2.1, "HISS": 2.4, "r²SCAN": 1.7}}], "electron_capture": {"reaction": "Tc_Si(+1) + e⁻ → Tc_Si(0)", "centre": "attractive", "energy_released_eV": {"HSE06": 1.11, "DD-r²SCAN": 1.1, "HISS": 1.14, "r²SCAN": 0.92}, "barrier_rests_on_an_extended_curve_in": "DD-r²SCAN and r²SCAN", "barrier_on_the_curves_eV": {"HSE06": "over 2.5", "DD-r²SCAN": "over 2.5", "HISS": 2.46, "r²SCAN": 2.27}, "Marcus's_barrier_eV": {"HSE06": "over 2.5", "DD-r²SCAN": "over 2.5", "HISS": "over 2.5", "r²SCAN": "over 2.5"}, "emitted_light_eV": {"HSE06": 1.03, "DD-r²SCAN": 1.02, "HISS": 1.05}, "its_width_at_0_K_eV": {"HSE06": 0.13, "DD-r²SCAN": 0.13, "HISS": 0.14}, "absorbed_light_that_frees_the_carrier_eV": {"HISS": 1.23}, "doubts_on_the_cross_section": "In HSE06 the capture releases over three times its relaxation energy, where one vibration gives far too little, and other routes usually take over. An attractive centre often captures much faster through its hydrogen-like states.", "direct_multiphonon_cross_section_at_300_K_cm²": {"HSE06": "under 1e-24", "DD-r²SCAN": "under 1e-24", "HISS": "under 1e-24", "r²SCAN": "under 1e-24"}, "in_HSE06": {"coupling_eV_per_u½Å": 0.008, "coupling_taken_at": "Tc_Si(0)", "Sommerfeld_factor_at_300_K": 7.4}}, "hole_capture": {"reaction": "Tc_Si(0) + h⁺ → Tc_Si(+1)", "centre": "neutral", "energy_released_eV": {"HSE06": 0.03, "DD-r²SCAN": 0.05, "HISS": 0.28, "r²SCAN": -0.15}, "barrier_on_the_curves_eV": {"HSE06": 0.01, "DD-r²SCAN": 0.0, "HISS": 0.11, "r²SCAN": 0.18}, "Marcus's_barrier_eV": {"HSE06": 0.01, "DD-r²SCAN": 0.0, "HISS": 0.09, "r²SCAN": 0.19}, "emitted_light_eV": {"HISS": 0.19}, "its_width_at_0_K_eV": {"HISS": 0.13}, "absorbed_light_that_frees_the_carrier_eV": {"HSE06": 0.11, "DD-r²SCAN": 0.13, "HISS": 0.37}, "no_cross_section": "No usable electron–phonon coupling was obtained."}, "agreement_between_methods": {"the_level_lies": {"in the gap's lower half": "HSE06, DD-r²SCAN and HISS", "outside the gap": "r²SCAN"}, "the_lower_barrier_on_the_curves_is": {"the hole's": "HSE06, DD-r²SCAN, HISS and r²SCAN"}, "the_electron's_capture_is": {"inverted": "HSE06, DD-r²SCAN, HISS and r²SCAN"}, "the_hole's_capture_is": {"not inverted": "HSE06, DD-r²SCAN and r²SCAN", "inverted": "HISS"}, "range_of_λ_among_the_hybrids_as_percent_of_its_mean": 21}, "atoms_in_HSE06": {"orbital_that_takes_the_carrier": "By Löwdin's projections at x = 0.5 and one k-point, which can make like atoms differ, it has 76% on Tc1 (mostly d), and 2% on the half of the atoms that is furthest from the defect.", "bonds_and_near_distances_that_change_most_Å_from_+1_to_0": ["Si4–Tc1 2.420 → 2.372", "Si1–Tc1 2.420 → 2.372", "Si2–Tc1 2.420 → 2.372", "Si3–Tc1 2.420 → 2.372", "Si8–Si6 2.365 → 2.359", "Si5–Si7 2.365 → 2.359"], "columns": "atom | place at x = 0, in Å from the defect's middle | move to x = 1, in Å | moments at x = 0 and 1, in μB", "nearest_atoms": ["Tc1 | 0.00 0.00 0.00 | 0.00 0.00 0.00 | 1.81 0.91", "Si1 | 1.40 -1.40 -1.40 | -0.02 0.03 0.02 | 0.01 0.00", "Si2 | 1.40 1.40 1.40 | -0.02 -0.03 -0.02 | 0.01 0.00", "Si3 | -1.40 -1.40 1.40 | 0.02 0.03 -0.02 | 0.01 0.00", "Si4 | -1.40 1.40 -1.40 | 0.02 -0.04 0.03 | 0.01 0.00", "Si5 | -2.73 -2.73 -0.02 | 0.01 0.00 0.02 | 0.01 0.00", "Si6 | -0.02 2.73 2.73 | 0.02 0.00 -0.01 | 0.01 0.00", "Si7 | -4.09 -4.09 1.37 | 0.00 0.00 -0.01 | 0.00 0.00", "Si8 | 1.37 4.09 4.09 | -0.01 0.00 0.00 | 0.00 0.00"]}, "curves_in_HSE06": {"columns": "x | Q in u½Å | the cell's energy in eV above its own minimum, of Tc_Si(+1) | of Tc_Si(0). Brackets mark a point that the curve leaves out, as one charge's electrons are changing their state there or before it, and a dash one that wasn't obtained.", "points": ["-6.51 | -4.62 | 2.574 | 3.671", "-4.64 | -3.29 | 1.379 | 2.202", "-2.95 | -2.09 | 0.583 | 1.137", "-1.38 | -0.98 | 0.133 | 0.434", "0.00 | 0.00 | 0.000 | 0.080", "0.25 | 0.18 | 0.005 | 0.045", "0.50 | 0.35 | 0.018 | 0.020", "0.75 | 0.53 | 0.042 | 0.005", "1.00 | 0.71 | 0.075 | 0.000", "2.31 | 1.64 | 0.412 | 0.148", "3.62 | 2.57 | 1.039 | 0.617", "4.88 | 3.46 | (1.699) | 1.417", "6.17 | 4.37 | – | 2.518"]}, "host_crystal": {"primitive_cell_Å": ["0.0000 2.7221 -2.7221", "-2.7221 -2.7221 0.0000", "0.0000 2.7221 2.7221"], "supercell_matrix": [[-3, -6, -3], [-3, 0, 3], [-3, 0, -3]], "nearest_image_Å": 16.3, "means_over_directions_in_HSE06": {"optical_permittivity": 11.22, "static_permittivity": 11.2}, "masses_of_one_band_and_valley_in_HSE06": {"electron": {"density_of_states": 0.32, "harmonic_mean": 0.26}, "hole": {"density_of_states": 0.57, "harmonic_mean": 0.22}}}, "notes_on_the_results": {"notes_with_values_in_HSE06_unless_they_name_another_method": ["In r²SCAN the level lies outside the gap, so one of the two charges would give up its carrier to a band."]}, "run_times": ["HSE06 relaxation and search for lower electronic states in our DFT code, 3 runs (216 atoms): 56 to 65 s each on one H100.", "HSE06 in our DFT code: both charges' relaxations, the points of both curves, and the searches for lower electronic states (216 atoms): 571 s on one H100.", "HSE06 relaxation of the perfect supercell, and band edges in the primitive cell, in our DFT code (216 atoms): 14 s on one H100.", "HSE06 electron–phonon couplings with the band edges in our DFT code (216 atoms): 243 s on one H100.", "DD-r²SCAN in our DFT code: both charges' relaxations, the points of both curves, and the searches for lower electronic states (216 atoms): 1,127 s on one H100.", "DD-r²SCAN relaxation of the perfect supercell, and band edges in the primitive cell, in our DFT code (216 atoms): 21 s on one H100.", "HISS in our DFT code: both charges' relaxations, the points of both curves, and the searches for lower electronic states (216 atoms): 767 s on one H100.", "HISS relaxation of the perfect supercell, and band edges in the primitive cell, in our DFT code (216 atoms): 37 s on one H200.", "r²SCAN in our DFT code: both charges' relaxations, the points of both curves, and the searches for lower electronic states (216 atoms): 4,475 s on 32 vCPUs (Intel Xeon).", "r²SCAN relaxation of the perfect supercell, and band edges in the primitive cell, in our DFT code (216 atoms): 62 s on 32 vCPUs (AMD EPYC)."]}